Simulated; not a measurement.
{"film": "amorphous Ga–Zn oxide (Ga:Zn = 1:2)", "defect": "one added H", "method": "Plane-wave PAW DFT in VASP 6.6.1, with the potentials In_d, Ga_d_GW, Zn, O and H, at 450 eV, in a periodic amorphous cell of about 72 metal atoms, made self-consistent at the one k-point (¼, ¼, ¼). Each run begins with a rough one in PBEsol, which in a charged cell gives a BRMIX warning, as it starts from neutral atoms. Every run is a single point at a structure that r²SCAN relaxed in our DFT code, in a cell that a learned potential had quenched. A defect's structure is a minimum from a search about one site. It needn't be the lowest there, nor its charge the stable one. The cell has one defect for about 100 O, and a uniform background cancels any charge. Its O are matched to the perfect film's by the least movement, which also names any vacant site, and a distance from the defect is from the nearest of that site and its H. r²SCAN and LAK are meta-GGAs, and HSE06 is a screened hybrid. A shift is a core electron's binding energy, as XPS sees it, less its element's mean in the perfect cell. An initial-state shift has no hole, and is that of the depth of r²SCAN's 1s level, for the metals too. A shift with the hole comes from the cost in total energy of taking an electron from one atom's O 1s, In 3d, Ga 2p or Zn 2p shell and out of the cell, while the valence electrons relax, without spin, and the atoms and the other core electrons are held. That cost less the 1s level's depth is set against its mean over eight O, or two atoms of that metal, drawn at random from the perfect cell, and the difference is added to the initial-state shift. A defect's cell is aligned with the perfect one on the levels of the half of the atoms that lie furthest from the defect. The atoms described are any hydroxyl's O, the nearest metal to any H on metal and, where electrons are trapped, the nearby metal or pair of metals whose spheres gain most s electrons in r²SCAN. Beside an H, those must also match the metals that hold the electrons in our DFT code. If that leaves no O or no metal, the most changed one is added, which is that within 4 Å whose 1s level the defect moves most, up or down. In, Ga and Zn count as bonded to O within 2.65, 2.35 and 2.5 Å, and to H within 2.45, 2.2 and 2.25, and H to O within 1.3.", "film's_making": "The film is modelled by 7 cubic, periodic and stoichiometric cells of 156 atoms, with no surface and no hydrogen of their own. A learned potential cooled each from a melt, at 30 K/ps from 1,900 to 700 K, at no pressure. Most compositions were cooled more slowly, but those like this one then tend to crystallise. 1 more of this film's cells was dropped for beginning to crystallise. r²SCAN relaxed the cells to zero pressure, though a cube keeps a shear stress of about 1 GPa, and aged them: it put a vacancy (neutral, and +2) or a proton at each O, or a hydride beside each metal atom, relaxed, undid that and relaxed again, and kept any form that was over 0.04 eV lower with no O–O or metal–metal bond. A wider search can still find lower ones. A sputtered or ALD film isn't made so, and its structure may differ.", "known_errors": "An initial-state shift can have the wrong sign beside a defect: in our first 450 or so defects, r²SCAN's hole added 0.4 to 1.0 eV at a hydroxyl, and took 0.3 to 1.0 eV from a metal with trapped electrons, 0.2 ± 0.1 from a hydride's metal and 0.1 ± 0.2 from an O beside a vacancy. Beside a charged defect that was alone, with no free carriers, the shifts would be roughly 0.2 eV higher for each positive charge and lower for each negative one, which can be 100% of them, and that isn't added. The few drawn atoms leave the zero of the shifts with a hole unsure by about 0.04 eV, or 8% of a shift of 0.5 eV. In five defects' cells, a cutoff of 600 eV or four k-points moved r²SCAN's shifts by at most 0.01 eV, or 2% of their mean size. Between gases, such shifts were within about 5% of those of PySCF with all electrons, though each metal had only two or three gases. No larger cell was tried, and no second code has repeated a film.", "lab_check": "Against hydroxyls' measured O 1s shifts in eight crystalline hydroxides and oxyhydroxides, r²SCAN's were 14% (0.16 eV) off on average, mostly too small, which passes our bar of 25%. LAK's and HSE06's were 12% off. In amorphous InGaZnO₄, ZnGa₂O₄ and ZnAl₂O₄, seven separations of O 1s from a metal's line, less the same in that metal's own oxide, were 92% (0.23 eV) off in r²SCAN, which misses that bar, though the sources themselves scatter by 0.1 to 0.3 eV. The shifts of metal–metal bonds in GaSe and InSe had the right sign and were 33% too small, but are too few for a test. No shift at a vacancy or a hydride was checked.", "series": "XPS shifts: added H atoms in amorphous Ga–Zn oxide (Ga:Zn = 1:2)", "cell": {"name": "cell 6, site 73, from a search of the whole cell", "atoms_with_no_defect": "Ga24 Zn48 O84", "side_Å": 12.54, "film's_density_g/cm³": 5.14}, "charge": "−1", "hydrogen_is": "a hydroxyl", "atoms_within_4_Å_of_the_defect_or_described_below,_by_their_numbers_in_this_cell,_xyz_in_Å": "H 156: 0.00 0.00 0.00; O 148: 0.28 0.80 0.59; O 106: -0.48 -1.08 -0.86; Ga 17: -0.02 2.28 -0.72; Zn 45: -0.53 0.49 2.40; Zn 58: 2.13 0.20 1.34; Zn 33: -2.41 -0.88 -0.75; Zn 42: -0.14 -2.73 0.20; O 117: 1.96 -1.72 1.25; Zn 29: -0.48 -1.08 -2.72; O 91: -1.17 -1.35 2.61; O 132: -3.07 -0.02 0.87; O 73: 1.68 3.04 -0.61; O 98: 1.36 0.72 3.21; O 103: -2.22 -2.81 0.13; O 139: -0.75 3.52 0.47; Zn 44: -0.98 1.99 -2.95; Zn 38: -2.87 -1.83 1.74; O 131: 1.38 -3.53 -1.06; O 122: 3.80 0.78 0.78; Ga 3: 2.78 -2.87 0.02", "about_this_form": ["Unlike most, this form came from a search of the whole cell, and its H lies within 3.5 Å of the site.", "Its H is bonded as at charge +1, and metals nearby trap the two further electrons. Except in Ga-rich films with no In, such forms nearly always lie over their site's form at +1 in HSE06, even with the Fermi level at the conduction edge.", "The film doesn't go back once this defect is undone, so its changes include a lasting rearrangement."], "atoms": [{"line": "O 1s of atom 148", "is": "a hydroxyl's O", "neighbours_(and_how_many_O_each_metal_has)": "Ga at 1.99 Å (3 O), Zn at 2.01 Å (4 O), Zn at 2.08 Å (4 O); H at 1.033 Å", "from_the_defect_Å": 1.03, "in_the_perfect_film": "Ga at 1.80 Å (4 O), Zn at 1.92 Å (4 O), Zn at 1.95 Å (4 O)", "moved_from_there_Å": 0.27, "initial-state_shift_in_r²SCAN_eV": 0.67, "of_which_the_change_from_the_perfect_film_eV": 1.28, "shift_with_the_hole_eV": {"r²SCAN": 1.0, "LAK": 1.07, "HSE06": 0.98}}, {"line": "Ga 2p of atom 17", "is": "a metal with a share of the trapped electrons", "neighbours": "O at 1.86, 1.87 and 1.99 Å; nearest metal Zn at 2.44 Å", "from_the_defect_Å": 2.39, "in_the_perfect_film": "O at 1.80, 1.82, 1.83 and 1.88 Å; nearest metal Zn at 3.10 Å", "moved_from_there_Å": 0.4, "s_electrons_gained_in_r²SCAN": 0.11, "initial-state_shift_in_r²SCAN_eV": -0.18, "of_which_the_change_from_the_perfect_film_eV": 0.59, "shift_with_the_hole_eV": {"r²SCAN": -0.55, "LAK": -0.57, "HSE06": -0.62}}, {"line": "Zn 2p of atom 44", "is": "a metal with a share of the trapped electrons", "neighbours": "O at 1.96, 2.04 and 2.10 Å; nearest metal Ga at 2.44 Å", "from_the_defect_Å": 3.69, "in_the_perfect_film": "O at 1.90, 1.91, 1.92 and 2.06 Å; nearest metal Zn at 2.95 Å", "moved_from_there_Å": 0.42, "s_electrons_gained_in_r²SCAN": 0.07, "initial-state_shift_in_r²SCAN_eV": 0.79, "of_which_the_change_from_the_perfect_film_eV": 1.01, "shift_with_the_hole_eV": {"r²SCAN": 0.25, "LAK": 0.2, "HSE06": 0.19}}], "other_atoms_within_4_Å": {"columns": "the atom (and its neighbours), its distance from the defect in Å, its initial-state shift in r²SCAN, and the change in that from the perfect film, in eV", "rows": ["O 106 (Zn3, was GaZn2) 1.46 0.19 0.39", "Zn 45 (4 O) 2.50 0.45 0.51", "Zn 58 (4 O) 2.52 -0.04 0.52", "Zn 33 (4 O, was 3 O) 2.68 0.48 0.01", "Zn 42 (4 O, was 3 O) 2.74 0.53 -0.29", "O 117 (Ga2Zn) 2.89 -0.22 0.41", "Zn 29 (3 O, was 4 O) 2.96 0.94 0.43", "O 91 (GaZn2) 3.16 0.05 0.21", "O 132 (Zn4) 3.19 -0.28 -0.15", "O 73 (GaZn2) 3.53 -0.62 0.00", "O 98 (GaZn3) 3.56 0.71 0.41", "O 103 (GaZn3, was GaZn2) 3.58 0.22 -0.07", "O 139 (GaZn3) 3.63 -0.39 -0.38", "Zn 38 (4 O) 3.82 0.24 0.34", "O 131 (Ga2Zn2, was Ga2Zn) 3.93 0.76 0.28", "O 122 (Zn3) 3.96 -0.68 0.00", "Ga 3 (4 O) 4.00 0.09 0.28"]}, "initial-state_shifts_in_r²SCAN_of_the_cell's_83_O_other_than_a_hydroxyl's": {"mean_change_from_the_perfect_film_of_the_10_within_4_Å_eV": 0.11, "greatest_eV": {"here": 0.84, "at_the_same_sites_in_the_perfect_film": 0.89}, "number_over_+0.8_eV": {"here": 1, "at_the_same_sites_in_the_perfect_film": 1}}, "rough_addition_to_the_shifts_beside_the_defect_if_it_were_alone,_with_no_background_or_free_carriers,_as_a_point_charge_in_the_film's_calculated_static_permittivity_eV": -0.26, "mean_seconds_for_one_hole_on_16_vCPUs,_with_the_last_two_starting_from_r²SCAN's_orbitals": {"the start in PBEsol": 243, "r²SCAN": 312, "LAK": 324, "HSE06": 2301}, "run_times": ["r²SCAN ground state, with core levels and field gradients, in VASP, 2 runs (156 to 157 atoms): 381 to 522 s each on 16 vCPUs (AMD EPYC, Intel Xeon).", "single points with a core hole in r²SCAN, then LAK, then HSE06, in VASP, 3 runs (157 atoms): 2,988 to 3,433 s each on 16 vCPUs (AMD EPYC, Intel Xeon).", "LAK ground state, with core levels and field gradients, in VASP (157 atoms): 602 s on 16 vCPUs (AMD EPYC).", "HSE06 ground state, with core levels and field gradients, in VASP (157 atoms): 2,041 s on 16 vCPUs (Intel Xeon)."]}